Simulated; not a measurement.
{"formula": "ZrPd6Cu", "space_group": "P4/mmm", "property": "orbital make-up of the electronic states", "method": {"name": "r²SCAN, with Löwdin's projections of the states", "program": "our DFT code", "known_error": "In our tests on 61 crystals, our DFT code and VASP agreed within 0.05 eV on a centre and 1 point on a share nine times in ten, but another choice of orbitals often changes a share by 10 to 60% of itself, and typically moves a centre by 0.1 eV, or by 0.3 for an early metal's d and 0.7 for a metal's p."}, "notes": ["Our DFT code projects the states on free atoms' orbitals, made orthogonal by Löwdin's method, and our own script averages over energy, so counts and shares are approximate.", "A shell's centre is the mean energy of the middle 80% of its filled states, over all its element's atoms, and its marks are the means around their 10% and 90% points. Its count includes its share of the bonds, so a formally empty shell has one too.", "Energies are from the Fermi level, and states are counted down to −12 eV, or −17 for Zr 4d. A shell may have gaps between its marks, so its centre is a mean and needn't be a level. Weight in a distant band can pull a mark far out, and the centre too.", "Densities of states are of both spins, and are converged to about 5%, except beside narrow peaks and in dips. Those at the Fermi level are averaged over about 0.1 eV, so beside a steep edge they take in its tail.", "The rest of the states lies in shells that aren't named, such as most elements' outer s, or in no orbital, as between the atoms. Most metals' empty p shells aren't projected on, so their neighbours' counts and shares take in part of that weight."], "values": {"filled_shells": {"Zr 4d": {"electrons_per_atom": 2.7, "centre_eV": -3.1, "lower_mark_eV": -4.9, "upper_mark_eV": -0.8}, "Pd 4d": {"electrons_per_atom": 9.3, "centre_eV": -2.76, "lower_mark_eV": -4.6, "upper_mark_eV": -0.8}, "Cu 3d": {"electrons_per_atom": 9.8, "centre_eV": -1.99, "lower_mark_eV": -3.5, "upper_mark_eV": -0.9}}, "states_at_the_fermi_level_per_eV_per_atom": 0.65, "mean_states_per_eV_per_atom_in_ranges_from_the_fermi_level": {"−1.5 to 0 eV": 1.44, "−0.3 to 0 eV": 0.91, "0 to 0.3 eV": 0.45, "0 to 1.5 eV": 0.25}, "shares_at_the_fermi_level_percent": {"Pd 4d": 75, "Zr 4d": 6, "Cu 3d": 5, "the rest": 14}, "states_at_the_fermi_level_per_eV_per_atom_of_its_element": {"Zr 4d": 0.32, "Pd 4d": 0.65, "Cu 3d": 0.24}}, "structure": {"cell": {"a": 5.558, "c": 3.922}, "sites": [["Zr", "1a", 0, 0, 0], ["Pd", "2f", 0, 0.5, 0], ["Pd", "4k", 0.2544, 0.2544, 0.5], ["Cu", "1c", 0.5, 0.5, 0]], "relaxed_in": "r²SCAN", "starting_structure": "a calculated one from the Alexandria database"}, "ground_state": {"method": "r²SCAN", "program": "our DFT code", "energy_above_hull_meV_per_atom": 21, "magnetic_order": "none"}, "notes_on_the_results": {"notes": ["Within 1.5 eV of the Fermi level the density of states, per eV and atom and averaged over about 0.1 eV, is highest (2.03) at −1.15 eV. Within 1.5 eV of the Fermi level it is lowest (0.14) at +1.35 eV."]}, "run_times": {"this_property": ["Our DFT code, r²SCAN single point with density of states (8 atoms, 441 k-points, 2,448-point k-mesh for the density of states): 16 s on 16 vCPUs (AMD EPYC)."]}}